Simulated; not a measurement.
{"formula": "FeGaF5", "space_group": "Immm", "property": "phonon spectrum", "method": {"name": "harmonic phonons by finite displacements in r²SCAN+U", "program": "Our DFT code for the forces and phonopy 4.13 for the interpolation, with our own scripts for the force constants and sums", "known_error": "In our tests of r²SCAN, 11 of 136 crystals with a measured structure had an imaginary mode, and in 7 crystals whose lowest mode was at 20i to 73i cm⁻¹, VASP's lay within 9 cm⁻¹ of it."}, "notes": ["The force constants are from frozen waves at 6 distinct wavevectors, on a superlattice that is at least 7 Å across.", "Its magnetic state has less symmetry than its space group, as has any distortion that comes with it, which can split modes, and where it makes two kinds of one named point, the softer is listed.", "The LO–TO splitting is from Born charges and ε∞ found by perturbation theory in our DFT code with PBEsol+U, on the crystal as relaxed in PBEsol+U, with a U of 3.5 eV on Fe, so the longitudinal modes and the highest frequency are less sure than the rest.", "The optical frequencies at Γ are without the shift of the longitudinal modes.", "The zone's boundary is listed only where a wave doubles the cell.", "The dispersion's lines are in the reciprocal axes of the conventional cell, and run from Γ up to the wave that doubles the primitive cell. A point with * is interpolated, which is least sure for the lowest branches, and can make a real mode imaginary. At ζ = 0 the longitudinal modes have their shift for that direction. On a superlattice under 10 Å across, a low mode with * can be off by half or more, as one was in our test of HfVGe. The moments make some equivalent directions unlike. Each line is only one of those, and its indices don't say which.", "A negative frequency is an imaginary one.", "Wavevectors q are in the reciprocal axes of the conventional cell.", "The remaining notes are on the crystal's structure and ground state.", "In our tests on five chlorides and bromides, the gap in r²SCAN with a U was up to 1.5 eV too narrow. We have tested no fluoride, whose gap may be several eV too narrow.", "r²SCAN+U can choose the wrong magnetic order, or give one to a crystal that really has none."], "caution": "Some of these results are doubtful; see the notes after them.", "structure": {"cell": {"a": 3.707, "b": 6.289, "c": 7.632}, "sites": [["Fe", "2a", 0, 0, 0], ["Ga", "2c", 0.5, 0.5, 0], ["F", "2d", 0.5, 0, 0.5], ["F", "4h", 0, 0.3004, 0.5], ["F", "4i", 0, 0, 0.2535]], "relaxed_in": "r²SCAN+U (U = 2.5 eV on Fe)", "starting_structure": "a calculated one from the Alexandria database"}, "values": {"has_imaginary_modes": true, "most_imaginary_frequency_cm-1": -62, "most_imaginary_at": "q = (1/2, 1/2, 0)", "highest_frequency_cm-1": 712, "optical_frequencies_at_gamma_cm-1": [-10, 105, 138, 157, 177, 182, 194, 232, 234, 266, 267, 270, 335, 430, 474, 578, 602, 659], "highest_longitudinal_frequency_at_gamma_cm-1": 712, "frequencies_at_zone_boundary_cm-1": {"q = (1/2, 1/2, 0)": [-62, 90, 92, 102, 118, 127, 152, 186, 211, 240, 243, 275, 275, 310, 339, 384, 388, 518, 534, 574, 685], "q = (1/2, 0, 1/2)": [-21, 28, 104, 109, 120, 151, 198, 199, 227, 242, 245, 263, 266, 279, 298, 390, 467, 467, 515, 579, 696], "q = (0, 0, 1)": [65, 69, 86, 110, 119, 137, 154, 167, 173, 179, 224, 227, 233, 275, 300, 387, 473, 518, 575, 610, 660], "q = (0, 1/2, 1/2)": [77, 87, 95, 113, 148, 161, 169, 176, 176, 185, 227, 247, 254, 266, 292, 308, 410, 519, 620, 628, 659]}, "dispersion_cm-1": {"(ζ, 0, 0)": {"ζ = 0": [-10, 0, 0, 0, 132, 138, 157, 177, 182, 208, 232, 234, 267, 270, 335, 372, 430, 474, 578, 602, 712], "ζ = 1/4*": [45, 56, 67, 89, 103, 136, 142, 192, 229, 235, 242, 246, 260, 282, 336, 364, 442, 471, 566, 576, 705], "ζ = 1/2*": [-56, 48, 84, 103, 117, 122, 177, 208, 217, 227, 246, 266, 270, 297, 343, 390, 466, 467, 521, 574, 688], "ζ = 3/4*": [64, 76, 110, 113, 124, 141, 146, 165, 202, 224, 227, 232, 248, 300, 317, 367, 470, 496, 558, 574, 687], "ζ = 1": [65, 69, 86, 110, 119, 137, 154, 167, 173, 179, 224, 227, 233, 275, 300, 387, 473, 518, 575, 610, 660]}, "(0, ζ, 0)": {"ζ = 0": [-10, 0, 0, 0, 105, 153, 177, 182, 194, 224, 232, 234, 266, 267, 285, 335, 430, 557, 578, 602, 659], "ζ = 1/12*": [-12, 13, 21, 27, 104, 154, 177, 182, 193, 223, 232, 235, 265, 266, 284, 336, 429, 557, 578, 603, 659], "ζ = 1/4*": [24, 38, 53, 77, 101, 155, 176, 181, 185, 215, 232, 242, 261, 265, 284, 345, 422, 557, 577, 607, 659], "ζ = 1/2*": [53, 72, 90, 95, 124, 153, 172, 175, 178, 186, 228, 246, 251, 267, 289, 364, 415, 557, 576, 611, 659], "ζ = 3/4*": [74, 75, 100, 104, 118, 147, 157, 167, 174, 177, 222, 238, 238, 272, 298, 381, 439, 544, 575, 610, 660], "ζ = 1": [65, 69, 86, 110, 119, 137, 154, 167, 173, 179, 224, 227, 233, 275, 300, 387, 473, 518, 575, 610, 660]}, "(0, 0, ζ)": {"ζ = 0": [-10, 0, 0, 0, 105, 138, 157, 177, 184, 194, 234, 266, 267, 270, 292, 337, 430, 474, 602, 659, 693], "ζ = 1/4*": [22, 27, 45, 95, 105, 138, 155, 174, 181, 193, 234, 256, 267, 281, 293, 311, 443, 474, 603, 659, 685], "ζ = 1/2*": [42, 50, 87, 107, 139, 150, 160, 168, 178, 188, 233, 243, 245, 271, 291, 318, 470, 474, 601, 660, 661], "ζ = 3/4*": [58, 64, 109, 113, 128, 139, 149, 165, 179, 185, 219, 233, 233, 274, 297, 361, 473, 501, 587, 629, 660], "ζ = 1": [65, 69, 86, 110, 119, 137, 154, 167, 173, 179, 224, 227, 233, 275, 300, 387, 473, 518, 575, 610, 660]}}, "density_of_states": {"bin_width_cm-1": 40, "percent_of_modes": [1, 5, 12, 13, 9, 11, 12, 7, 4, 3, 3, 2, 3, 3, 5, 2, 1, 4], "percent_imaginary": 1.1}, "mean_frequency_cm-1": null, "zero_point_energy_meV_per_atom": null, "vibrational_entropy_J_per_K_mol_atoms": null, "isochoric_heat_capacity_J_per_K_mol_atoms": null}, "ground_state": {"method": "r²SCAN+U", "program": "our DFT code", "energy_above_hull_meV_per_atom": 27, "magnetic_order": "antiferromagnetic"}, "notes_on_the_results": {"notes": ["There are imaginary modes at 4 of the 6 wavevectors that were calculated. The lowest calculated mode is 62i cm⁻¹ at q = (1/2, 1/2, 0). It has 100% of its kinetic energy on F. F moves furthest. So the crystal would distort at 0 K, unless zero-point motion prevents it. Heat can make such a structure stable, which harmonic phonons can't show.", "The sums over the modes don't count as values, since they need every mode to be real. With every imaginary mode, which is 1.1% of all, taken as a real one of the same size, the sums over the zone give a mean frequency of 278 cm⁻¹, a zero-point energy of 51.7 meV per atom, and at 298 K an entropy of 25.5 and a heat capacity of 20.9 J/(K·mol of atoms).", "The forces are those of its calculated antiferromagnetic order at 0 K."]}, "run_times": {"this_property": ["Our DFT code, r²SCAN+U single point (14 atoms, 96 k-points, spin-polarised): 26 s on 4 vCPUs (AMD EPYC).", "Our DFT code, r²SCAN+U single point, 70 runs (spin-polarised): from 10 s (14 atoms, 96 k-points) to 53 s (28 atoms, 48 k-points) on 16 vCPUs (AMD EPYC), summing to 31 min.", "Our DFT code, PBEsol+U single point, 4 runs (14 atoms, spin-polarised): from 6 s (32 k-points, light settings) to 12 s (63 k-points) on 4 vCPUs (AMD EPYC), summing to 34 s.", "Our DFT code, PBEsol+U single point (14 atoms, 243 k-points, spin-polarised): 9 s on 16 vCPUs (AMD EPYC).", "Our DFT code, PBEsol+U search for the lowest filling of the orbitals, 2 runs (14 atoms, 18 k-points, spin-polarised, light settings): 5 to 19 s each on 4 vCPUs (AMD EPYC).", "Our DFT code, PBEsol+U relaxation (14 atoms, 63 k-points, spin-polarised, 6 steps): 11 s on 16 vCPUs (AMD EPYC).", "Our DFT code, PBEsol+U single point with band energies, 2 runs (14 atoms, 243 k-points, spin-polarised): 11 s (bands at 5 k-points) and 12 s (bands at 89 k-points) on 16 vCPUs (AMD EPYC).", "Our DFT code, PBEsol+U DFPT permittivity and Born charges with their ground state (14 atoms, 100 k-points, further k-points of its own for the field's response, spin-polarised): 23 s on 16 vCPUs (AMD EPYC).", "phonopy, phonon spectrum and thermal properties from given force constants (7 atoms): 4 s on 4 vCPUs (Intel Xeon).", "phonopy, phonon density of states from given force constants (7 atoms): 2 s on 4 vCPUs (Intel Xeon).", "phonopy, phonon dispersion from given force constants (7 atoms): 1 s on 4 vCPUs (Intel Xeon).", "Together these used 8.7 vCPU-hours."]}}